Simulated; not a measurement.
{"formula": "WSe2", "space_group": "P6_3/mmc", "property": "Seebeck coefficient against doping and temperature", "of": {"carriers": "electrons"}, "method": {"name": "Boltzmann equation at a constant relaxation time, on HSE06's bands with spin–orbit coupling, as our own script fitted them to its levels and r²SCAN's", "program": "The DFT code and BoltzTraP2 26.3.1", "known_error": "In our only tests with gaps over 1 eV in r²SCAN, on three oxides and TiCoSb, whose gaps reach 2.2 eV, it fell short of all 14 measured coefficients, typically by a third. Our checks add no k-points between the lines that a note describes, so a value can occasionally be off by several times what they show, above all where many bands cross near an edge, as in a supercell."}, "notes": ["Each mass is that of one parabolic band with as many electrons and the same conductivity or Seebeck coefficient.", "The values without an axis are for grains of all orientations side by side.", "While one sign of carrier conducts, the coefficient depends on how the relaxation time changes with energy, and not on its length. The second set of values has scattering in proportion to the density of states, which in doped crystals missed measurements by more, nearly always falling short, and sometimes had the wrong sign.", "Doping only moves the Fermi level in the static crystal's bands, which is crude at 10²¹ per cm³. Phonon drag and polarons are left out, and whether the crystal can be so doped or so heated isn't calculated.", "The remaining notes are on the crystal's structure and ground state.", "The gap in r²SCAN+rVV10 is typically 20 to 30% too narrow, by our tests."], "caution": "Some of these results are doubtful; see the notes after them.", "values": {"net_doping_per_cm3": [1e+18, 1e+19, 1e+20, 1e+21], "seebeck_coefficient_microvolt_per_K": {"300 K": [-553, -356, -170, -59], "600 K": [-651, -453, -261, -109], "900 K": [-711, -514, -319, -146]}, "seebeck_coefficient_with_scattering_by_density_of_states_microvolt_per_K": {"300 K": [-506, -310, -128, -12], "600 K": [-590, -392, -200, -47], "900 K": [-641, -444, -250, -81]}, "seebeck_coefficient_by_axis_microvolt_per_K": {"a": {"300 K": [-553, -356, -171, -65], "600 K": [-657, -459, -267, -119], "900 K": [-721, -524, -329, -156]}, "c": {"300 K": [-551, -354, -168, -42], "600 K": [-638, -440, -246, -81], "900 K": [-688, -490, -294, -116]}}, "conductivity_over_relaxation_time_1e18_per_ohm_m_s": {"300 K": [0.057, 0.57, 5.6, 48], "600 K": [0.053, 0.53, 5.2, 46], "900 K": [0.048, 0.48, 4.8, 43]}, "conductivity_over_relaxation_time_by_axis_1e18_per_ohm_m_s": {"a": {"300 K": [0.057, 0.57, 5.6, 51], "600 K": [0.054, 0.54, 5.3, 51], "900 K": [0.051, 0.51, 5.1, 48]}, "c": {"300 K": [0.057, 0.57, 5.6, 43], "600 K": [0.051, 0.5, 4.9, 38], "900 K": [0.042, 0.42, 4.1, 32]}}, "undoped_seebeck_coefficient_microvolt_per_K": {"600 K": -166, "900 K": -108}, "undoped_seebeck_coefficient_with_scattering_by_density_of_states_microvolt_per_K": {"600 K": 203, "900 K": 163}, "undoped_seebeck_coefficient_by_axis_microvolt_per_K": {"a": {"600 K": -26, "900 K": -22}, "c": {"600 K": -587, "900 K": -401}}, "undoped_conductivity_over_relaxation_time_1e18_per_ohm_m_s": {"600 K": 1.3e-05, "900 K": 0.0023}, "undoped_conductivity_over_relaxation_time_by_axis_1e18_per_ohm_m_s": {"a": {"600 K": 1.5e-05, "900 K": 0.0027}, "c": {"600 K": 9.8e-06, "900 K": 0.0016}}, "undoped_carriers_of_each_sign_per_cm3": {"600 K": 140000000000000.0, "900 K": 2.6e+16}, "fermi_level_above_the_conduction_band_bottom_eV": {"300 K": [-0.1, -0.04, 0.03, 0.2], "600 K": [-0.26, -0.14, -0.01, 0.18], "900 K": [-0.45, -0.27, -0.08, 0.15]}, "conductivity_mass_in_electron_masses": {"300 K": [0.5, 0.5, 0.51, 0.58], "600 K": [0.53, 0.53, 0.54, 0.61], "900 K": [0.58, 0.58, 0.59, 0.65]}, "seebeck_mass_in_electron_masses": {"300 K": [1.6, 1.6, 1.6, 2.0], "600 K": [1.7, 1.7, 1.7, 2.0], "900 K": [1.8, 1.8, 1.8, 2.0]}, "highest_power_factor_over_relaxation_time_1e10_W_per_m_K2_s": {"300 K": 17, "600 K": 55, "900 K": 92}, "doping_at_that_power_factor_per_cm3": {"300 K": 2e+20, "600 K": 1e+21, "900 K": 1e+21}, "seebeck_coefficient_at_that_power_factor_microvolt_per_K": {"300 K": -131, "600 K": -109, "900 K": -146}, "gap_of_these_bands_eV": 1.4}, "structure": {"cell": {"a": 3.3, "c": 13.15}, "sites": [["W", "2c", "1/3", "2/3", 0.25], ["Se", "4f", "1/3", "2/3", 0.6233]], "relaxed_in": "r²SCAN+rVV10", "starting_structure": "a measured one from the Crystallography Open Database"}, "ground_state": {"method": "r²SCAN+rVV10", "program": "dft", "energy_above_hull_meV_per_atom": 0, "magnetic_order": "none"}, "notes_on_the_results": {"notes": ["The bands are r²SCAN's, corrected by a fit to HSE06's own levels at 40 k-points. Near the edges the fit misses a point that is left out of it by about 4 meV, on average.", "The bands have a gap of 1.40 eV, against a gap of 1.07 eV in r²SCAN with spin–orbit coupling.", "The sums count the calculated bands' states within 1.2 eV of the band edges, with BoltzTraP2's limit on the Fermi function's argument (fd._FD_XMAX) set to 60. For the second set, our script finds the mean squared velocity at each energy in bins of 0.005 meV, on up to eight randomly shifted k-meshes.", "BoltzTraP2 interpolated the bands from 312 k-points that symmetry leaves distinct, and misses further points near the edges by about 1 meV. The crystal's lattice planes lie up to 13.1 Å apart, so each k-point near a band edge was put on a line of 12 across the zone, at right angles to those planes. As a check, the sums were repeated with lines of half as many, and with a Fourier series that is smoother from one line to the next, each time with other random shifts. That changes the given tables of Seebeck coefficients and conductivities by 3% or less, with a coefficient's size taken as at least 86 μV/K and at most 500.", "The undoped values hang on the gap, and the coefficient above all on the assumption that electrons and holes have the same relaxation time. At 600 and 900 K the two sets disagree even in its sign, so the bands alone don't settle it. At 600 and 900 K they hold only for a perfect crystal, since a real one's defects can outnumber so few carriers. At 300 K so few carriers cross the gap that they aren't given.", "The highest power factor is sought among the dopings of 10¹⁷ to 10²¹ per cm³ that give the coefficient the carriers' own sign, and leave the Fermi level within 0.5 eV of the gap. At 600 and 900 K it is still rising at one of those limits."]}, "run_times": {"this_property": ["r²SCAN single point, 2 runs (6 atoms): 3 s (98 k-points) and 3 s (363 k-points) on 4 vCPUs (AMD EPYC).", "r²SCAN single point with band energies, 2 runs (6 atoms, 98 k-points): 4 s (bands at 27 k-points) and 5 s (bands at 70 k-points) on 4 vCPUs (AMD EPYC).", "r²SCAN+SOC single point with band energies, 4 runs (6 atoms, 98 k-points): from 26 s (bands at 7 k-points) to 90 s (bands at 32 k-points) on 4 vCPUs, summing to 3.4 min.", "r²SCAN+SOC single point with band energies, 3 runs (6 atoms, 98 k-points): from 21 s (bands at 110 k-points) to 80 s (bands at 100 k-points) on 16 vCPUs, summing to 3.0 min.", "Gaussian-process model of a hybrid's correction to the bands, 3 runs: 1 to 2 s each on 4 vCPUs (AMD EPYC), summing to 4 s.", "HSE06+SOC single point with band energies, 2 runs (6 atoms, 50 k-points, light settings): 6.8 min (bands at 12 k-points) and 8.6 min (bands at 18 k-points) on 16 vCPUs.", "BoltzTraP2, band interpolation and Boltzmann transport, 3 runs (6 atoms, 6 bands): from 6 s (210 irreducible k-points) to 7 s (312 irreducible k-points) on 4 vCPUs (AMD EPYC), summing to 20 s.", "Together these used 5.2 vCPU-hours."]}}